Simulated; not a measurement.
{"material": "amorphous Hf₀.₈La₀.₂O₁.₉ on GaN", "family": "amorphous insulators on GaN and silicon carbide", "design": {"channel": "GaN", "host": "Hf", "guest": "La", "share": 0.2, "nitrogen": 0}, "what": "one periodic stack of amorphous Hf₀.₈La₀.₂O₁.₉ and GaN(0001), with two interfaces", "formula": "Ga120Hf32La8H18N120O85", "method": "Quenched from the melt with the learned potential PET-MAD, and partly relaxed in r²SCAN with the channel's inner planes held. The barriers use this stack's line-up, HSE06 edges for the channel, and dielectric-dependent PBE0 edges for the vibrating glass. The channel is two mirrored halves, whose backs are capped with hydrogen and face each other across a gap.", "check_against_measurements": {"summary": "Barriers for holes were compared with 18 photoemission values from three groups, mostly of simple oxides on GaN. A change of insulator within one group's values was 0.63 eV off, against 1.03 eV for predicting no change, but among the metal oxides alone it was hardly better than predicting no change. Barriers for electrons failed the same check (1.6 eV off, no better than no change), and oxynitrides, the interface's own dipole and the other properties are unchecked.", "properties": {"barrier for holes": {"bar": "missed, with an error in a change of 0.63 eV, where 0.5 was allowed and predicting no change gives 1.03", "least_change_taken_as_resolved": "0.65 eV"}}, "failed": {"barrier for electrons": "an error in a change of 1.63 eV, against a bar of 0.50 and 1.60 for predicting no change"}}, "known_limit": "Against 12 measured cases on GaN and SiC, ten of this method's conduction edges were within about 0.8 eV, as often high as low. MgO's was about 3 eV too low, and that of an oxide of Al and Ti 1.5 eV too high. So a change in the barrier for electrons between insulators was no better than predicting none.", "caveats": ["By our own rule, a cell is partly crystallised if its cations' strongest Bragg peak is over half a perfect crystal's. Glassy ones have 0.15 to 0.4 of it, and some lie between.", "The hybrid's gaps of these glasses can miss those of real films by about 2 eV either way. Silica's is 9.9 eV against a measured 8.9 (Afanas'ev and Stesmans, 2000), and MgO's barriers on GaN are 2.3 eV for holes and 0.1 for electrons, against a measured 1.2 and 2.8 (Supardan and colleagues, 2019)."], "against_photoemission": "This very pair wasn't compared. In the check's HfO₂ on GaN, the barrier for holes is 0.31 eV above the median of 2 series of measurements (whose values span 1.3 eV). This design may miss by another amount.", "quench_ps": 13.8, "partly_crystallised": false, "strongest_bragg_peak_of_the_cations": 0.375, "barriers_ev": {"electrons": 2.206, "holes": 0.852}, "r2scan_gap_at_one_k_point_ev": 2.172, "largest_force_left_ev_angstrom": 0.087, "structure_from_learned_potential": {"lattice_angstrom": [[9.567, 5.524, 0.0], [-9.567, 5.524, 0.0], [0.0, 0.0, 47.18]], "sites_fractional": [["Ga", 0.9958, 0.4977, 0.5904], ["Ga", 0.1629, 0.8294, 0.5944], ["Ga", 0.9991, 0.9965, 0.5955], ["Ga", 0.1648, 0.3307, 0.5946], ["Ga", 0.3284, 0.6615, 0.5931], ["Ga", 0.3309, 0.1622, 0.5939], ["Ga", 0.4994, 0.4942, 0.5948], ["Ga", 0.6636, 0.8302, 0.5953], ["Ga", 0.4958, 0.9966, 0.5942], ["Ga", 0.6712, 0.3318, 0.594], ["Ga", 0.8319, 0.6654, 0.5952], ["Ga", 0.8312, 0.1602, 0.5959], ["N", 0.1648, 0.6651, 0.5797], ["N", 0.3288, 0.9952, 0.5808], ["N", 0.1635, 0.1626, 0.5809], ["N", 0.3329, 0.4963, 0.5814], ["N", 0.498, 0.8291, 0.5811], ["N", 0.5008, 0.3281, 0.5813], ["N", 0.6646, 0.6652, 0.5814], ["N", 0.8318, 0.9958, 0.5824], ["N", 0.6667, 0.1618, 0.5814], ["N", 0.8297, 0.5011, 0.5798], ["N", 0.9975, 0.8316, 0.5812], ["N", 0.9958, 0.3273, 0.5811], ["Ga", 0.1671, 0.6675, 0.5388], ["Ga", 0.3327, 0.9993, 0.5396], ["Ga", 0.1661, 0.1658, 0.5397], ["Ga", 0.3335, 0.4994, 0.5397], ["Ga", 0.5002, 0.8329, 0.5397], ["Ga", 0.5002, 0.3327, 0.5398], ["Ga", 0.6666, 0.6667, 0.54], ["Ga", 0.8333, 0.9995, 0.5402], ["Ga", 0.667, 0.1659, 0.5398], ["Ga", 0.8321, 0.5006, 0.5389], ["Ga", 0.9996, 0.8332, 0.5398], ["Ga", 0.9994, 0.3314, 0.5395], ["N", 0.0, 0.5, 0.5261], ["N", 0.1667, 0.8333, 0.5261], ["N", 0.0, 0.0, 0.5261], ["N", 0.1667, 0.3333, 0.5261], ["N", 0.3333, 0.6667, 0.5261], ["N", 0.3333, 0.1667, 0.5261], ["N", 0.5, 0.5, 0.5261], ["N", 0.6667, 0.8333, 0.5261], ["N", 0.5, 0.0, 0.5261], ["N", 0.6667, 0.3333, 0.5261], ["N", 0.8333, 0.6667, 0.5261], ["N", 0.8333, 0.1667, 0.5261], ["Ga", 0.0, 0.5, 0.4846], ["Ga", 0.1667, 0.8333, 0.4846], ["Ga", 0.0, 0.0, 0.4846], ["Ga", 0.1667, 0.3333, 0.4846], ["Ga", 0.3333, 0.6667, 0.4846], ["Ga", 0.3333, 0.1667, 0.4846], ["Ga", 0.5, 0.5, 0.4846], ["Ga", 0.6667, 0.8333, 0.4846], ["Ga", 0.5, 0.0, 0.4846], ["Ga", 0.6667, 0.3333, 0.4846], ["Ga", 0.8333, 0.6667, 0.4846], ["Ga", 0.8333, 0.1667, 0.4846], ["N", 0.1667, 0.6667, 0.471], ["N", 0.3333, 1.0, 0.471], ["N", 0.1667, 0.1667, 0.471], ["N", 0.3333, 0.5, 0.471], ["N", 0.5, 0.8333, 0.471], ["N", 0.5, 0.3333, 0.471], ["N", 0.6667, 0.6667, 0.471], ["N", 0.8333, 1.0, 0.471], ["N", 0.6667, 0.1667, 0.471], ["N", 0.8333, 0.5, 0.471], ["N", 0.0, 0.8333, 0.471], ["N", 1.0, 0.3333, 0.471], ["Ga", 0.1667, 0.6667, 0.4295], ["Ga", 0.3333, 1.0, 0.4295], ["Ga", 0.1667, 0.1667, 0.4295], ["Ga", 0.3333, 0.5, 0.4295], ["Ga", 0.5, 0.8333, 0.4295], ["Ga", 0.5, 0.3333, 0.4295], ["Ga", 0.6667, 0.6667, 0.4295], ["Ga", 0.8333, 1.0, 0.4295], ["Ga", 0.6667, 0.1667, 0.4295], ["Ga", 0.8333, 0.5, 0.4295], ["Ga", 0.0, 0.8333, 0.4295], ["Ga", 1.0, 0.3333, 0.4295], ["N", 0.0, 0.5, 0.416], ["N", 0.1667, 0.8333, 0.416], ["N", 0.0, 0.0, 0.416], ["N", 0.1667, 0.3333, 0.416], ["N", 0.3333, 0.6667, 0.416], ["N", 0.3333, 0.1667, 0.416], ["N", 0.5, 0.5, 0.416], ["N", 0.6667, 0.8333, 0.416], ["N", 0.5, 0.0, 0.416], ["N", 0.6667, 0.3333, 0.416], ["N", 0.8333, 0.6667, 0.416], ["N", 0.8333, 0.1667, 0.416], ["Ga", 0.0, 0.5, 0.3745], ["Ga", 0.1667, 0.8333, 0.3745], ["Ga", 0.0, 0.0, 0.3745], ["Ga", 0.1667, 0.3333, 0.3745], ["Ga", 0.3333, 0.6667, 0.3745], ["Ga", 0.3333, 0.1667, 0.3745], ["Ga", 0.5, 0.5, 0.3745], ["Ga", 0.6667, 0.8333, 0.3745], ["Ga", 0.5, 0.0, 0.3745], ["Ga", 0.6667, 0.3333, 0.3745], ["Ga", 0.8333, 0.6667, 0.3745], ["Ga", 0.8333, 0.1667, 0.3745], ["N", 0.1667, 0.6667, 0.3609], ["N", 0.3333, 1.0, 0.3609], ["N", 0.1667, 0.1667, 0.3609], ["N", 0.3333, 0.5, 0.3609], ["N", 0.5, 0.8333, 0.3609], ["N", 0.5, 0.3333, 0.3609], ["N", 0.6667, 0.6667, 0.3609], ["N", 0.8333, 1.0, 0.3609], ["N", 0.6667, 0.1667, 0.3609], ["N", 0.8333, 0.5, 0.3609], ["N", 0.0, 0.8333, 0.3609], ["N", 1.0, 0.3333, 0.3609], ["H", 0.3333, 1.0, 0.3393], ["H", 0.1667, 0.1667, 0.3393], ["H", 0.3333, 0.5, 0.3393], ["H", 0.5, 0.8333, 0.3393], ["H", 0.6667, 0.6667, 0.3393], ["H", 0.6667, 0.1667, 0.3393], ["H", 0.8333, 0.5, 0.3393], ["H", 0.0, 0.8333, 0.3393], ["H", 1.0, 0.3333, 0.3393], ["Ga", 0.9993, 0.501, 0.0028], ["Ga", 0.1702, 0.8341, 0.0009], ["Ga", 0.0099, 0.0064, 0.9996], ["Ga", 0.1784, 0.3374, 0.9978], ["Ga", 0.3302, 0.6659, 0.0019], ["Ga", 0.3341, 0.1656, 0.9993], ["Ga", 0.5069, 0.5032, 0.9991], ["Ga", 0.6694, 0.8349, 0.0078], ["Ga", 0.5075, 0.0029, 0.0016], ["Ga", 0.6663, 0.3321, 0.0003], ["Ga", 0.8413, 0.673, 0.9999], ["Ga", 0.8379, 0.1712, 0.9991], ["N", 0.1666, 0.6676, 0.0152], ["N", 0.337, 0.0006, 0.0137], ["N", 0.1726, 0.1718, 0.0138], ["N", 0.341, 0.5039, 0.0134], ["N", 0.5003, 0.8314, 0.0144], ["N", 0.5005, 0.3347, 0.0128], ["N", 0.6722, 0.6687, 0.014], ["N", 0.8384, 0.0033, 0.0124], ["N", 0.6737, 0.1702, 0.0148], ["N", 0.8307, 0.5023, 0.014], ["N", 0.0047, 0.8378, 0.0141], ["N", 0.009, 0.3356, 0.0127], ["Ga", 0.1665, 0.6671, 0.056], ["Ga", 0.3333, 0.0004, 0.055], ["Ga", 0.1682, 0.1682, 0.0549], ["Ga", 0.3339, 0.4995, 0.0548], ["Ga", 0.4983, 0.8331, 0.0563], ["Ga", 0.4998, 0.3331, 0.0546], ["Ga", 0.6671, 0.6645, 0.0559], ["Ga", 0.8365, 0.0029, 0.0555], ["Ga", 0.6681, 0.1677, 0.0554], ["Ga", 0.8324, 0.5001, 0.0553], ["Ga", 0.0007, 0.8339, 0.0551], ["Ga", 0.0021, 0.3335, 0.0546], ["N", 0.0, 0.5, 0.0686], ["N", 0.1667, 0.8333, 0.0686], ["N", 0.0, 0.0, 0.0686], ["N", 0.1667, 0.3333, 0.0686], ["N", 0.3333, 0.6667, 0.0686], ["N", 0.3333, 0.1667, 0.0686], ["N", 0.5, 0.5, 0.0686], ["N", 0.6667, 0.8333, 0.0686], ["N", 0.5, 0.0, 0.0686], ["N", 0.6667, 0.3333, 0.0686], ["N", 0.8333, 0.6667, 0.0686], ["N", 0.8333, 0.1667, 0.0686], ["Ga", 0.0, 0.5, 0.1101], ["Ga", 0.1667, 0.8333, 0.1101], ["Ga", 0.0, 0.0, 0.1101], ["Ga", 0.1667, 0.3333, 0.1101], ["Ga", 0.3333, 0.6667, 0.1101], ["Ga", 0.3333, 0.1667, 0.1101], ["Ga", 0.5, 0.5, 0.1101], ["Ga", 0.6667, 0.8333, 0.1101], ["Ga", 0.5, 0.0, 0.1101], ["Ga", 0.6667, 0.3333, 0.1101], ["Ga", 0.8333, 0.6667, 0.1101], ["Ga", 0.8333, 0.1667, 0.1101], ["N", 0.1667, 0.6667, 0.1237], ["N", 0.3333, 1.0, 0.1237], ["N", 0.1667, 0.1667, 0.1237], ["N", 0.3333, 0.5, 0.1237], ["N", 0.5, 0.8333, 0.1237], ["N", 0.5, 0.3333, 0.1237], ["N", 0.6667, 0.6667, 0.1237], ["N", 0.8333, 1.0, 0.1237], ["N", 0.6667, 0.1667, 0.1237], ["N", 0.8333, 0.5, 0.1237], ["N", 0.0, 0.8333, 0.1237], ["N", 1.0, 0.3333, 0.1237], ["Ga", 0.1667, 0.6667, 0.1651], ["Ga", 0.3333, 1.0, 0.1651], ["Ga", 0.1667, 0.1667, 0.1651], ["Ga", 0.3333, 0.5, 0.1651], ["Ga", 0.5, 0.8333, 0.1651], ["Ga", 0.5, 0.3333, 0.1651], ["Ga", 0.6667, 0.6667, 0.1651], ["Ga", 0.8333, 1.0, 0.1651], ["Ga", 0.6667, 0.1667, 0.1651], ["Ga", 0.8333, 0.5, 0.1651], ["Ga", 0.0, 0.8333, 0.1651], ["Ga", 1.0, 0.3333, 0.1651], ["N", 0.0, 0.5, 0.1787], ["N", 0.1667, 0.8333, 0.1787], ["N", 0.0, 0.0, 0.1787], ["N", 0.1667, 0.3333, 0.1787], ["N", 0.3333, 0.6667, 0.1787], ["N", 0.3333, 0.1667, 0.1787], ["N", 0.5, 0.5, 0.1787], ["N", 0.6667, 0.8333, 0.1787], ["N", 0.5, 0.0, 0.1787], ["N", 0.6667, 0.3333, 0.1787], ["N", 0.8333, 0.6667, 0.1787], ["N", 0.8333, 0.1667, 0.1787], ["Ga", 0.0, 0.5, 0.2202], ["Ga", 0.1667, 0.8333, 0.2202], ["Ga", 0.0, 0.0, 0.2202], ["Ga", 0.1667, 0.3333, 0.2202], ["Ga", 0.3333, 0.6667, 0.2202], ["Ga", 0.3333, 0.1667, 0.2202], ["Ga", 0.5, 0.5, 0.2202], ["Ga", 0.6667, 0.8333, 0.2202], ["Ga", 0.5, 0.0, 0.2202], ["Ga", 0.6667, 0.3333, 0.2202], ["Ga", 0.8333, 0.6667, 0.2202], ["Ga", 0.8333, 0.1667, 0.2202], ["N", 0.1667, 0.6667, 0.2338], ["N", 0.3333, 1.0, 0.2338], ["N", 0.1667, 0.1667, 0.2338], ["N", 0.3333, 0.5, 0.2338], ["N", 0.5, 0.8333, 0.2338], ["N", 0.5, 0.3333, 0.2338], ["N", 0.6667, 0.6667, 0.2338], ["N", 0.8333, 1.0, 0.2338], ["N", 0.6667, 0.1667, 0.2338], ["N", 0.8333, 0.5, 0.2338], ["N", 0.0, 0.8333, 0.2338], ["N", 1.0, 0.3333, 0.2338], ["H", 0.3333, 1.0, 0.2554], ["H", 0.1667, 0.1667, 0.2554], ["H", 0.3333, 0.5, 0.2554], ["H", 0.5, 0.8333, 0.2554], ["H", 0.6667, 0.6667, 0.2554], ["H", 0.6667, 0.1667, 0.2554], ["H", 0.8333, 0.5, 0.2554], ["H", 0.0, 0.8333, 0.2554], ["H", 1.0, 0.3333, 0.2554], ["O", 0.1064, 0.8692, 0.7888], ["O", 0.851, 0.1904, 0.9604], ["O", 0.6769, 0.2644, 0.8041], ["O", 0.8243, 0.8284, 0.6794], ["La", 0.9279, 0.6237, 0.8668], ["O", 0.9438, 0.3126, 0.8099], ["Hf", 0.6355, 0.419, 0.8216], ["Hf", 0.0015, 0.8283, 0.6621], ["O", 0.1606, 0.976, 0.6856], ["O", 0.9479, 0.3071, 0.7398], ["O", 0.5608, 0.7158, 0.9203], ["O", 0.3228, 0.1612, 0.633], ["O", 0.6579, 0.3103, 0.9614], ["O", 0.4697, 0.0011, 0.7999], ["Hf", 0.8631, 0.3289, 0.6554], ["O", 0.8738, 0.4976, 0.7614], ["Hf", 0.1324, 0.6353, 0.6555], ["Hf", 0.1527, 0.0671, 0.7674], ["O", 0.8385, 0.1517, 0.6375], ["O", 0.8608, 0.8565, 0.9138], ["O", 0.4525, 0.6585, 0.7804], ["O", 0.6097, 0.509, 0.6894], ["O", 0.7303, 0.3931, 0.8574], ["Hf", 0.5668, 0.2404, 0.8777], ["La", 0.3235, 0.8035, 0.8693], ["O", 0.1784, 0.8505, 0.8476], ["O", 0.0066, 0.6729, 0.6827], ["Hf", 0.1285, 0.6362, 0.9373], ["Hf", 0.6256, 0.0882, 0.7149], ["La", 0.6729, 0.4984, 0.7397], ["O", 0.5049, 0.5063, 0.8312], ["O", 0.9943, 0.4412, 0.9144], ["O", 0.4628, 0.2668, 0.845], ["Hf", 0.1741, 0.1767, 0.6552], ["O", 0.5396, 0.544, 0.9601], ["O", 0.744, 0.5478, 0.9045], ["Hf", 0.3973, 0.4881, 0.6986], ["O", 0.9849, 0.0055, 0.7992], ["O", 0.654, 0.8295, 0.6361], ["Hf", 0.0047, 0.1764, 0.7246], ["La", 0.6983, 0.0595, 0.8288], ["O", 0.0658, 0.7321, 0.9105], ["O", 0.8287, 0.6849, 0.6345], ["O", 0.7388, 0.2778, 0.6888], ["O", 0.9468, 0.8655, 0.8558], ["O", 0.539, 0.3689, 0.7822], ["O", 0.7056, 0.3296, 0.6325], ["O", 0.3176, 0.0658, 0.7495], ["Hf", 0.3049, 0.3053, 0.8328], ["O", 0.1407, 0.0247, 0.9096], ["O", 0.2957, 0.6459, 0.9631], ["O", 0.1504, 0.13, 0.8536], ["O", 0.1623, 0.3155, 0.6329], ["La", 0.6354, 0.9509, 0.9026], ["O", 0.8522, 0.714, 0.961], ["Hf", 0.8117, 0.0002, 0.6698], ["O", 0.6694, 0.2026, 0.9129], ["La", 0.5214, 0.2731, 0.6634], ["La", 0.0608, 0.5434, 0.7241], ["O", 0.1703, 0.5404, 0.7717], ["O", 0.4636, 0.0976, 0.6958], ["O", 0.8247, 0.0549, 0.8723], ["Hf", 0.3841, 0.5591, 0.9381], ["O", 0.3201, 0.676, 0.8252], ["O", 0.1645, 0.7729, 0.7389], ["O", 0.5542, 0.0693, 0.8632], ["Hf", 0.1408, 0.4168, 0.8905], ["O", 0.2635, 0.6124, 0.9096], ["O", 0.0043, 0.9954, 0.6362], ["O", 0.5272, 0.4923, 0.6331], ["O", 0.4908, 0.6657, 0.6767], ["O", 0.0525, 0.0269, 0.9619], ["O", 0.183, 0.2492, 0.7507], ["O", 0.3242, 0.4134, 0.908], ["O", 0.243, 0.4875, 0.7203], ["O", 0.642, 0.2226, 0.7484], ["O", 0.4269, 0.2271, 0.9084], ["O", 0.2978, 0.7852, 0.6822], ["O", 0.7776, 0.078, 0.7754], ["Hf", 0.4878, 0.1615, 0.7782], ["O", 0.2451, 0.3871, 0.8017], ["Hf", 0.1276, 0.4851, 0.8205], ["O", 0.9739, 0.5048, 0.9641], ["O", 0.8016, 0.72, 0.7648], ["Hf", 0.4812, 0.1133, 0.9383], ["Hf", 0.9816, 0.0235, 0.8828], ["O", 0.5294, 0.0032, 0.964], ["Hf", 0.8165, 0.9124, 0.7761], ["O", 0.0839, 0.5276, 0.8617], ["Hf", 0.9429, 0.6697, 0.7869], ["Hf", 0.4649, 0.8275, 0.6559], ["Hf", 0.3048, 0.4733, 0.763], ["Hf", 0.6556, 0.6517, 0.6573], ["O", 0.4797, 0.9789, 0.6323], ["O", 0.0446, 0.4506, 0.6777], ["O", 0.3064, 0.6648, 0.6324], ["O", 0.4684, 0.4934, 0.7372], ["Hf", 0.5076, 0.6862, 0.8229], ["O", 0.4585, 0.9296, 0.7344], ["O", 0.7997, 0.0556, 0.713], ["O", 0.8066, 0.6078, 0.8187], ["O", 0.1512, 0.8085, 0.9619], ["O", 0.2396, 0.3561, 0.9599], ["O", 0.2735, 0.1426, 0.8033], ["La", 0.3137, 0.7925, 0.7782], ["Hf", 0.2885, 0.9281, 0.7114], ["Hf", 0.8336, 0.286, 0.7752], ["O", 0.9728, 0.9985, 0.7435], ["O", 0.6208, 0.9714, 0.6791], ["Hf", 0.2454, 0.2201, 0.9279], ["O", 0.4188, 0.95, 0.912], ["O", 0.0533, 0.616, 0.8106], ["Hf", 0.709, 0.6601, 0.9293], ["O", 0.6881, 0.8496, 0.8095], ["O", 0.0716, 0.2166, 0.9054], ["O", 0.0143, 0.1502, 0.6828], ["O", 0.3406, 0.1525, 0.96], ["O", 0.3221, 0.2979, 0.6836], ["Hf", 0.8275, 0.3275, 0.9402], ["O", 0.1255, 0.7967, 0.6333], ["Hf", 0.1094, 0.9606, 0.8292], ["O", 0.9846, 0.4966, 0.629], ["O", 0.5423, 0.8159, 0.8581], ["O", 0.2119, 0.3991, 0.853], ["Hf", 0.0333, 0.8712, 0.9374]]}, "structure_after_r2scan": {"lattice_angstrom": [[9.567, 5.524, 0.0], [-9.567, 5.524, 0.0], [0.0, 0.0, 47.18]], "sites_fractional": [["Ga", 0.9956, 0.4984, 0.5902], ["Ga", 0.1616, 0.8297, 0.5943], ["Ga", 0.999, 0.9975, 0.5954], ["Ga", 0.1653, 0.3311, 0.595], ["Ga", 0.3281, 0.6631, 0.5932], ["Ga", 0.3312, 0.163, 0.594], ["Ga", 0.4994, 0.4952, 0.5948], ["Ga", 0.6617, 0.8302, 0.5953], ["Ga", 0.4959, 0.9976, 0.5943], ["Ga", 0.6707, 0.3326, 0.5936], ["Ga", 0.8304, 0.6662, 0.5953], ["Ga", 0.8309, 0.1609, 0.5962], ["N", 0.1643, 0.6659, 0.5795], ["N", 0.3284, 0.9955, 0.5808], ["N", 0.1638, 0.1633, 0.5808], ["N", 0.3327, 0.4975, 0.5815], ["N", 0.4972, 0.8301, 0.5809], ["N", 0.5006, 0.3291, 0.5811], ["N", 0.664, 0.666, 0.5812], ["N", 0.8311, 0.9965, 0.5825], ["N", 0.6671, 0.1627, 0.5812], ["N", 0.8296, 0.5024, 0.5797], ["N", 0.9964, 0.832, 0.581], ["N", 0.996, 0.3277, 0.5812], ["Ga", 0.1671, 0.6677, 0.5389], ["Ga", 0.3326, 0.9994, 0.5397], ["Ga", 0.1661, 0.1659, 0.5399], ["Ga", 0.3334, 0.4995, 0.54], ["Ga", 0.5001, 0.8331, 0.5398], ["Ga", 0.5001, 0.3328, 0.5398], ["Ga", 0.6666, 0.6669, 0.5401], ["Ga", 0.8332, 0.9996, 0.5404], ["Ga", 0.6671, 0.166, 0.5399], ["Ga", 0.8321, 0.501, 0.539], ["Ga", 0.9994, 0.8332, 0.5399], ["Ga", 0.9994, 0.3313, 0.5397], ["N", 0.0, 0.5, 0.5261], ["N", 0.1667, 0.8333, 0.5261], ["N", 0.0, 0.0, 0.5261], ["N", 0.1667, 0.3333, 0.5261], ["N", 0.3333, 0.6667, 0.5261], ["N", 0.3333, 0.1667, 0.5261], ["N", 0.5, 0.5, 0.5261], ["N", 0.6667, 0.8333, 0.5261], ["N", 0.5, 0.0, 0.5261], ["N", 0.6667, 0.3333, 0.5261], ["N", 0.8333, 0.6667, 0.5261], ["N", 0.8333, 0.1667, 0.5261], ["Ga", 0.0, 0.5, 0.4846], ["Ga", 0.1667, 0.8333, 0.4846], ["Ga", 0.0, 0.0, 0.4846], ["Ga", 0.1667, 0.3333, 0.4846], ["Ga", 0.3333, 0.6667, 0.4846], ["Ga", 0.3333, 0.1667, 0.4846], ["Ga", 0.5, 0.5, 0.4846], ["Ga", 0.6667, 0.8333, 0.4846], ["Ga", 0.5, 0.0, 0.4846], ["Ga", 0.6667, 0.3333, 0.4846], ["Ga", 0.8333, 0.6667, 0.4846], ["Ga", 0.8333, 0.1667, 0.4846], ["N", 0.1667, 0.6667, 0.471], ["N", 0.3333, 1.0, 0.471], ["N", 0.1667, 0.1667, 0.471], ["N", 0.3333, 0.5, 0.471], ["N", 0.5, 0.8333, 0.471], ["N", 0.5, 0.3333, 0.471], ["N", 0.6667, 0.6667, 0.471], ["N", 0.8333, 1.0, 0.471], ["N", 0.6667, 0.1667, 0.471], ["N", 0.8333, 0.5, 0.471], ["N", 0.0, 0.8333, 0.471], ["N", 1.0, 0.3333, 0.471], ["Ga", 0.1667, 0.6667, 0.4295], ["Ga", 0.3333, 1.0, 0.4295], ["Ga", 0.1667, 0.1667, 0.4295], ["Ga", 0.3333, 0.5, 0.4295], ["Ga", 0.5, 0.8333, 0.4295], ["Ga", 0.5, 0.3333, 0.4295], ["Ga", 0.6667, 0.6667, 0.4295], ["Ga", 0.8333, 1.0, 0.4295], ["Ga", 0.6667, 0.1667, 0.4295], ["Ga", 0.8333, 0.5, 0.4295], ["Ga", 0.0, 0.8333, 0.4295], ["Ga", 1.0, 0.3333, 0.4295], ["N", 0.0, 0.5, 0.416], ["N", 0.1667, 0.8333, 0.416], ["N", 0.0, 0.0, 0.416], ["N", 0.1667, 0.3333, 0.416], ["N", 0.3333, 0.6667, 0.416], ["N", 0.3333, 0.1667, 0.416], ["N", 0.5, 0.5, 0.416], ["N", 0.6667, 0.8333, 0.416], ["N", 0.5, 0.0, 0.416], ["N", 0.6667, 0.3333, 0.416], ["N", 0.8333, 0.6667, 0.416], ["N", 0.8333, 0.1667, 0.416], ["Ga", 0.0, 0.5, 0.3745], ["Ga", 0.1667, 0.8333, 0.3745], ["Ga", 0.0, 0.0, 0.3745], ["Ga", 0.1667, 0.3333, 0.3745], ["Ga", 0.3333, 0.6667, 0.3745], ["Ga", 0.3333, 0.1667, 0.3745], ["Ga", 0.5, 0.5, 0.3745], ["Ga", 0.6667, 0.8333, 0.3745], ["Ga", 0.5, 0.0, 0.3745], ["Ga", 0.6667, 0.3333, 0.3745], ["Ga", 0.8333, 0.6667, 0.3745], ["Ga", 0.8333, 0.1667, 0.3745], ["N", 0.1667, 0.6667, 0.3609], ["N", 0.3333, 1.0, 0.3609], ["N", 0.1667, 0.1667, 0.3609], ["N", 0.3333, 0.5, 0.3609], ["N", 0.5, 0.8333, 0.3609], ["N", 0.5, 0.3333, 0.3609], ["N", 0.6667, 0.6667, 0.3609], ["N", 0.8333, 1.0, 0.3609], ["N", 0.6667, 0.1667, 0.3609], ["N", 0.8333, 0.5, 0.3609], ["N", 0.0, 0.8333, 0.3609], ["N", 1.0, 0.3333, 0.3609], ["H", 0.3333, 1.0, 0.3393], ["H", 0.1667, 0.1667, 0.3393], ["H", 0.3333, 0.5, 0.3393], ["H", 0.5, 0.8333, 0.3393], ["H", 0.6667, 0.6667, 0.3393], ["H", 0.6667, 0.1667, 0.3393], ["H", 0.8333, 0.5, 0.3393], ["H", 0.0, 0.8333, 0.3393], ["H", 1.0, 0.3333, 0.3393], ["Ga", 0.9978, 0.5014, 0.0024], ["Ga", 0.1687, 0.8345, 0.0005], ["Ga", 0.009, 0.0069, 0.9993], ["Ga", 0.1774, 0.3379, 0.9976], ["Ga", 0.3283, 0.666, 0.0015], ["Ga", 0.3328, 0.1661, 0.9991], ["Ga", 0.5049, 0.5037, 0.9989], ["Ga", 0.6683, 0.8348, 0.007], ["Ga", 0.5063, 0.0039, 0.0011], ["Ga", 0.6652, 0.3332, 0.0002], ["Ga", 0.8398, 0.6735, 0.9995], ["Ga", 0.8364, 0.1714, 0.9988], ["N", 0.165, 0.668, 0.015], ["N", 0.3359, 0.001, 0.0136], ["N", 0.1716, 0.1722, 0.0138], ["N", 0.3397, 0.5046, 0.0135], ["N", 0.4994, 0.832, 0.0141], ["N", 0.4992, 0.3353, 0.0128], ["N", 0.6711, 0.6689, 0.014], ["N", 0.8373, 0.0036, 0.0125], ["N", 0.6725, 0.1707, 0.0147], ["N", 0.83, 0.5031, 0.014], ["N", 0.0037, 0.8383, 0.014], ["N", 0.0077, 0.3362, 0.0126], ["Ga", 0.1661, 0.6672, 0.0557], ["Ga", 0.3331, 0.0004, 0.0548], ["Ga", 0.1681, 0.1682, 0.0547], ["Ga", 0.3338, 0.4996, 0.0546], ["Ga", 0.4982, 0.8331, 0.0559], ["Ga", 0.4995, 0.3332, 0.0544], ["Ga", 0.6671, 0.6647, 0.0556], ["Ga", 0.8363, 0.0029, 0.0552], ["Ga", 0.6679, 0.1678, 0.0552], ["Ga", 0.8322, 0.5003, 0.0551], ["Ga", 0.0006, 0.834, 0.0549], ["Ga", 0.002, 0.3336, 0.0543], ["N", 0.0, 0.5, 0.0686], ["N", 0.1667, 0.8333, 0.0686], ["N", 0.0, 0.0, 0.0686], ["N", 0.1667, 0.3333, 0.0686], ["N", 0.3333, 0.6667, 0.0686], ["N", 0.3333, 0.1667, 0.0686], ["N", 0.5, 0.5, 0.0686], ["N", 0.6667, 0.8333, 0.0686], ["N", 0.5, 0.0, 0.0686], ["N", 0.6667, 0.3333, 0.0686], ["N", 0.8333, 0.6667, 0.0686], ["N", 0.8333, 0.1667, 0.0686], ["Ga", 0.0, 0.5, 0.1101], ["Ga", 0.1667, 0.8333, 0.1101], ["Ga", 0.0, 0.0, 0.1101], ["Ga", 0.1667, 0.3333, 0.1101], ["Ga", 0.3333, 0.6667, 0.1101], ["Ga", 0.3333, 0.1667, 0.1101], ["Ga", 0.5, 0.5, 0.1101], ["Ga", 0.6667, 0.8333, 0.1101], ["Ga", 0.5, 0.0, 0.1101], ["Ga", 0.6667, 0.3333, 0.1101], ["Ga", 0.8333, 0.6667, 0.1101], ["Ga", 0.8333, 0.1667, 0.1101], ["N", 0.1667, 0.6667, 0.1237], ["N", 0.3333, 1.0, 0.1237], ["N", 0.1667, 0.1667, 0.1237], ["N", 0.3333, 0.5, 0.1237], ["N", 0.5, 0.8333, 0.1237], ["N", 0.5, 0.3333, 0.1237], ["N", 0.6667, 0.6667, 0.1237], ["N", 0.8333, 1.0, 0.1237], ["N", 0.6667, 0.1667, 0.1237], ["N", 0.8333, 0.5, 0.1237], ["N", 0.0, 0.8333, 0.1237], ["N", 1.0, 0.3333, 0.1237], ["Ga", 0.1667, 0.6667, 0.1651], ["Ga", 0.3333, 1.0, 0.1651], ["Ga", 0.1667, 0.1667, 0.1651], ["Ga", 0.3333, 0.5, 0.1651], ["Ga", 0.5, 0.8333, 0.1651], ["Ga", 0.5, 0.3333, 0.1651], ["Ga", 0.6667, 0.6667, 0.1651], ["Ga", 0.8333, 1.0, 0.1651], ["Ga", 0.6667, 0.1667, 0.1651], ["Ga", 0.8333, 0.5, 0.1651], ["Ga", 0.0, 0.8333, 0.1651], ["Ga", 1.0, 0.3333, 0.1651], ["N", 0.0, 0.5, 0.1787], ["N", 0.1667, 0.8333, 0.1787], ["N", 0.0, 0.0, 0.1787], ["N", 0.1667, 0.3333, 0.1787], ["N", 0.3333, 0.6667, 0.1787], ["N", 0.3333, 0.1667, 0.1787], ["N", 0.5, 0.5, 0.1787], ["N", 0.6667, 0.8333, 0.1787], ["N", 0.5, 0.0, 0.1787], ["N", 0.6667, 0.3333, 0.1787], ["N", 0.8333, 0.6667, 0.1787], ["N", 0.8333, 0.1667, 0.1787], ["Ga", 0.0, 0.5, 0.2202], ["Ga", 0.1667, 0.8333, 0.2202], ["Ga", 0.0, 0.0, 0.2202], ["Ga", 0.1667, 0.3333, 0.2202], ["Ga", 0.3333, 0.6667, 0.2202], ["Ga", 0.3333, 0.1667, 0.2202], ["Ga", 0.5, 0.5, 0.2202], ["Ga", 0.6667, 0.8333, 0.2202], ["Ga", 0.5, 0.0, 0.2202], ["Ga", 0.6667, 0.3333, 0.2202], ["Ga", 0.8333, 0.6667, 0.2202], ["Ga", 0.8333, 0.1667, 0.2202], ["N", 0.1667, 0.6667, 0.2338], ["N", 0.3333, 1.0, 0.2338], ["N", 0.1667, 0.1667, 0.2338], ["N", 0.3333, 0.5, 0.2338], ["N", 0.5, 0.8333, 0.2338], ["N", 0.5, 0.3333, 0.2338], ["N", 0.6667, 0.6667, 0.2338], ["N", 0.8333, 1.0, 0.2338], ["N", 0.6667, 0.1667, 0.2338], ["N", 0.8333, 0.5, 0.2338], ["N", 0.0, 0.8333, 0.2338], ["N", 1.0, 0.3333, 0.2338], ["H", 0.3333, 1.0, 0.2554], ["H", 0.1667, 0.1667, 0.2554], ["H", 0.3333, 0.5, 0.2554], ["H", 0.5, 0.8333, 0.2554], ["H", 0.6667, 0.6667, 0.2554], ["H", 0.6667, 0.1667, 0.2554], ["H", 0.8333, 0.5, 0.2554], ["H", 0.0, 0.8333, 0.2554], ["H", 1.0, 0.3333, 0.2554], ["O", 0.0993, 0.8699, 0.7883], ["O", 0.8457, 0.1896, 0.9603], ["O", 0.6656, 0.2719, 0.8035], ["O", 0.8199, 0.8318, 0.6792], ["La", 0.9186, 0.6265, 0.8657], ["O", 0.9326, 0.3143, 0.8099], ["Hf", 0.6233, 0.4236, 0.8214], ["Hf", 0.9953, 0.8281, 0.6618], ["O", 0.158, 0.979, 0.6842], ["O", 0.9402, 0.3144, 0.7408], ["O", 0.5551, 0.7165, 0.9202], ["O", 0.3271, 0.1631, 0.6328], ["O", 0.6558, 0.3138, 0.9615], ["O", 0.4625, 0.0084, 0.7989], ["Hf", 0.8618, 0.3324, 0.6552], ["O", 0.8638, 0.5052, 0.7604], ["Hf", 0.131, 0.6393, 0.6552], ["Hf", 0.1414, 0.0644, 0.7667], ["O", 0.8378, 0.1544, 0.6377], ["O", 0.8562, 0.857, 0.9137], ["O", 0.4417, 0.6615, 0.7801], ["O", 0.6022, 0.5125, 0.6897], ["O", 0.7208, 0.3974, 0.8567], ["Hf", 0.559, 0.2449, 0.8773], ["La", 0.3087, 0.8003, 0.8687], ["O", 0.1664, 0.8501, 0.8466], ["O", 0.0005, 0.6734, 0.682], ["Hf", 0.1221, 0.6357, 0.9369], ["Hf", 0.6247, 0.0949, 0.7148], ["La", 0.6611, 0.5101, 0.7403], ["O", 0.4919, 0.5094, 0.8309], ["O", 0.988, 0.4397, 0.9145], ["O", 0.4522, 0.2712, 0.8453], ["Hf", 0.1761, 0.173, 0.6555], ["O", 0.5356, 0.5485, 0.9603], ["O", 0.735, 0.5493, 0.9043], ["Hf", 0.3834, 0.4834, 0.6978], ["O", 0.9739, 0.0038, 0.7985], ["O", 0.6454, 0.8265, 0.6355], ["Hf", 0.0206, 0.2065, 0.7239], ["La", 0.6906, 0.066, 0.8279], ["O", 0.0587, 0.7312, 0.9103], ["O", 0.823, 0.6878, 0.6343], ["O", 0.7357, 0.2838, 0.6881], ["O", 0.9381, 0.8672, 0.8553], ["O", 0.5255, 0.3749, 0.7818], ["O", 0.7064, 0.3327, 0.6318], ["O", 0.3096, 0.0682, 0.7484], ["Hf", 0.2935, 0.3068, 0.8321], ["O", 0.1358, 0.0248, 0.9094], ["O", 0.2895, 0.6445, 0.9631], ["O", 0.1419, 0.1309, 0.8535], ["O", 0.1662, 0.3142, 0.6331], ["La", 0.6264, 0.9492, 0.9011], ["O", 0.8473, 0.7144, 0.961], ["Hf", 0.8159, 0.0093, 0.6712], ["O", 0.6625, 0.2041, 0.9127], ["La", 0.5256, 0.2813, 0.6638], ["La", 0.0489, 0.547, 0.7235], ["O", 0.1643, 0.5481, 0.769], ["O", 0.463, 0.0979, 0.6944], ["O", 0.8193, 0.0567, 0.8721], ["Hf", 0.379, 0.5605, 0.9377], ["O", 0.3087, 0.6774, 0.8247], ["O", 0.1603, 0.7779, 0.7376], ["O", 0.5473, 0.0751, 0.8626], ["Hf", 0.1336, 0.4159, 0.8906], ["O", 0.2571, 0.6125, 0.9096], ["O", 0.0049, 0.9968, 0.6356], ["O", 0.528, 0.4947, 0.633], ["O", 0.476, 0.66, 0.6757], ["O", 0.0482, 0.0271, 0.9616], ["O", 0.1842, 0.2534, 0.7527], ["O", 0.3166, 0.4139, 0.9079], ["O", 0.2066, 0.443, 0.7185], ["O", 0.6326, 0.2289, 0.7477], ["O", 0.4194, 0.2278, 0.9087], ["O", 0.2938, 0.7878, 0.682], ["O", 0.7649, 0.0851, 0.7747], ["Hf", 0.4784, 0.1676, 0.7774], ["O", 0.2341, 0.3936, 0.8018], ["Hf", 0.1157, 0.4869, 0.8211], ["O", 0.9686, 0.504, 0.9641], ["O", 0.7958, 0.7298, 0.764], ["Hf", 0.4749, 0.1123, 0.9377], ["Hf", 0.9751, 0.0241, 0.8826], ["O", 0.5246, 0.0036, 0.9635], ["Hf", 0.8083, 0.9221, 0.7747], ["O", 0.0795, 0.5345, 0.8622], ["Hf", 0.9322, 0.6731, 0.7868], ["Hf", 0.4635, 0.8317, 0.6564], ["Hf", 0.2921, 0.4736, 0.763], ["Hf", 0.6488, 0.6558, 0.6575], ["O", 0.4831, 0.9832, 0.6322], ["O", 0.0421, 0.4552, 0.6773], ["O", 0.3043, 0.6702, 0.632], ["O", 0.4577, 0.5114, 0.7362], ["Hf", 0.4986, 0.6908, 0.822], ["O", 0.4564, 0.9346, 0.734], ["O", 0.8101, 0.0825, 0.7115], ["O", 0.7932, 0.6121, 0.8181], ["O", 0.1465, 0.8084, 0.9617], ["O", 0.2378, 0.357, 0.9601], ["O", 0.2619, 0.1451, 0.8029], ["La", 0.3091, 0.7984, 0.7773], ["Hf", 0.2869, 0.9335, 0.7107], ["Hf", 0.823, 0.2927, 0.775], ["O", 0.9678, 0.0166, 0.7429], ["O", 0.6193, 0.966, 0.6806], ["Hf", 0.2395, 0.2196, 0.9277], ["O", 0.4098, 0.9502, 0.9116], ["O", 0.0347, 0.6102, 0.8106], ["Hf", 0.7039, 0.6629, 0.9293], ["O", 0.6769, 0.856, 0.8081], ["O", 0.0659, 0.2163, 0.9055], ["O", 0.0203, 0.155, 0.6827], ["O", 0.3358, 0.1512, 0.9601], ["O", 0.3238, 0.295, 0.6838], ["Hf", 0.8214, 0.326, 0.9401], ["O", 0.1208, 0.7978, 0.6328], ["Hf", 0.1004, 0.9638, 0.8286], ["O", 0.9856, 0.4983, 0.6286], ["O", 0.5323, 0.8183, 0.8576], ["O", 0.1944, 0.3935, 0.8528], ["Hf", 0.0286, 0.8711, 0.9369]]}, "definitions": "The barrier for holes is the channel's valence edge less the insulator's, and that for electrons is the insulator's conduction edge less the channel's. By our own rule, the glass's valence edge passes over one filled level for every 20 anions, which in oxides usually puts it 0.2 to 0.7 eV under the highest, and with nitrogen can put it further. Its conduction edge passes over up to as many empty levels that are spread over fewer than ten atoms.", "run_times": ["r²SCAN and HSE06 on the channel's crystal (4 atoms): 11 s on 16 vCPUs (Intel Xeon).", "melt, quench and vibrations of the glass with PET-MAD, 6 runs (87 atoms): 775 to 842 s each on 4 vCPUs (Intel Xeon).", "r²SCAN relaxation of the glass in the DFT code, 6 runs (87 atoms): 113 to 552 s each on 16 vCPUs (AMD EPYC, Intel Xeon).", "levels of the glass in the DFT code, once with HSE06 and twice with dielectric-dependent PBE0, 6 runs (87 atoms): 281 to 565 s each on 16 vCPUs (AMD EPYC).", "melt and quench of the insulator on the channel with PET-MAD, 10 runs (293 atoms): 813 to 1,729 s each on 16 vCPUs (AMD EPYC, Intel Xeon).", "r²SCAN relaxation of the stack in the DFT code, 10 runs (383 atoms): 530 to 1,262 s each on 16 vCPUs (AMD EPYC, Intel Xeon)."]}